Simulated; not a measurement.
{"formula": "Fe3Sb(PO4)6", "space_group": "R3", "property": "Bader charges", "method": {"name": "r²SCAN+U (U = 2.5 eV on Fe), with Bader's analysis of the density", "program": "our DFT code", "known_error": "In our tests on over 100 crystals, our DFT code's and VASP's mean charges of an element differed by 0.01 e in the median, and by about 0.3 e at most, in perchlorates, where our DFT code's match a calculation with all the electrons."}, "notes": ["Sites are numbered by element in the order of the structure's list, and are given only where an element's atoms differ by 0.05 e or more.", "A Bader charge is not an oxidation state: in a salt it's usually smaller, and in an alloy it also counts how the atoms share the space.", "Our own script averages the atoms' charges, and gives any maximum of the density on a bond between two like atoms of a non-metal or metalloid to those atoms.", "Electrons between the atoms, as in an electride, count as an atom's unless the density has a maximum there.", "The values leave out spin–orbit coupling.", "The remaining notes are on the crystal's structure and ground state.", "r²SCAN+U can choose the wrong magnetic order, or give one to a crystal that really has none."], "caution": "The crystal's structure or ground state is in some doubt; see the notes after the results.", "structure": {"cell": {"a": 8.402, "c": 22.066}, "sites": [["Fe", "3a", 0, 0, 0], ["Fe", "3a", 0, 0, 0.218], ["Fe", "3a", 0, 0, 0.5082], ["Sb", "3a", 0, 0, 0.7199], ["P", "9b", 0.052, 0.3824, 0.2768], ["P", "9b", 0.0431, 0.6645, 0.7784], ["O", "9b", 0.0242, 0.2032, 0.9482], ["O", "9b", -0.0287, 0.8013, 0.7729], ["O", "9b", 0.006, 0.8114, 0.0535], ["O", "9b", 0.0778, 0.2158, 0.5599], ["O", "9b", 0.0926, 0.2291, 0.2646], ["O", "9b", 0.1407, 0.4714, 0.3382], ["O", "9b", 0.1939, 0.7446, 0.124], ["O", "9b", 0.1865, 0.735, 0.829]], "relaxed_in": "r²SCAN+U (U = 2.5 eV on Fe)", "starting_structure": "a calculated one from the Alexandria database"}, "values": {"mean_charges_e": {"Fe": 2.1, "Sb": 3.32, "P": 3.91, "O": -1.38}, "charges_of_unlike_sites_e": {"O1": -1.32, "O2": -1.45, "O3": -1.33, "O4": -1.33, "O5": -1.42, "O6": -1.48, "O7": -1.38, "O8": -1.3}, "mean_basin_volumes_Å3": {"Fe": 7.3, "Sb": 8.3, "P": 2.8, "O": 16.1}}, "ground_state": {"method": "r²SCAN+U", "program": "our DFT code", "energy_above_hull_meV_per_atom": 121, "magnetic_order": "ferrimagnetic"}, "notes_on_the_results": {"notes": ["The basins leave out 4% of the cell, where the density is under 0.001 electrons per bohr³.", "The remaining notes are on the crystal's structure and ground state.", "The Fe ions lie on a symmetry axis and, by a rough count from the net moment, may have their d level partly filled. Uniform strains that split it led to no clearly lower state, but no run started from a Jahn–Teller distortion that alternates from ion to ion. So r²SCAN+U could have missed a gap that needs such a distortion, or an order of the orbitals or charges.", "The crystal comes out as a metal with its U, which suits insulators: a U favours moments, and an order of charges or orbitals that would open a gap can be missed."]}, "run_times": {"this_property": ["Our DFT code, r²SCAN+U single point with Bader charges (34 atoms, 6×6×6 k-mesh, spin-polarised): 2.4 min on 16 vCPUs (AMD EPYC)."]}}